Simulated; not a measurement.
{"formula": "Cs8Bi2Te", "space_group": "Immm", "property": "refractive index and optical absorption", "method": {"name": "r²SCAN with spin–orbit coupling, by independent particles, with the shift that would give HSE06's gap without the coupling, and without excitons, local fields or phonons", "program": "dft", "known_error": "In our tests it missed 15 measured gaps of compounds of Tl, Pb or Bi by 0.4 eV on average, mostly too low, and eight refractive indices were 4% too high."}, "notes": ["Each transition is smeared by 0.1 eV, which limits how well an onset is placed.", "The remaining notes are on the crystal's structure and ground state.", "The ground state's two gaps alone don't show whether spin–orbit coupling has inverted the bands.", "Without spin–orbit coupling, the gap in r²SCAN+rVV10 of a compound of Pb, Bi or Po can be far wider than the real one, as it is in PbTe and Bi₂Te₃.", "With spin–orbit coupling a gap in r²SCAN+rVV10 is usually too narrow, unless the bands are inverted, so it needn't be nearer the real one than the gap without."], "values": {"refractive_index_at_long_wavelengths": 2.63, "electronic_permittivity": 6.9, "refractive_index_at_589_nm": 3.11, "refractive_index_at_589_nm_by_polarisation": {"along a": 3.08, "along b": 3.29, "along c": 2.95}, "birefringence_at_long_wavelengths": 0.08, "birefringence_at_589_nm": 0.338, "abbe_number": null, "onset_of_direct_absorption_at_1_per_μm_eV": 0.95, "onset_above_band_gap_eV": 0.39, "onset_of_direct_absorption_at_10_per_μm_eV": 1.64, "direct_absorption_at_589_nm_per_μm": 24, "efficiency_of_an_ideal_solar_cell_0.5_μm_thick_by_direct_absorption_percent": 13.2}, "structure": {"cell": {"a": 6.407, "b": 9.148, "c": 19.274}, "sites": [["Cs", "4g", 0, 0.2711, 0], ["Cs", "4i", 0, 0, 0.1797], ["Cs", "8l", 0, 0.2353, 0.3493], ["Bi", "4j", 0.5, 0, 0.319], ["Te", "2b", 0, 0.5, 0.5]], "relaxed_in": "r²SCAN+rVV10", "starting_structure": "a calculated one from the Alexandria database"}, "ground_state": {"method": "r²SCAN+rVV10", "program": "dft", "energy_above_hull_meV_per_atom": 5, "magnetic_order": "none"}, "notes_on_the_results": {"notes": ["Every transition is moved up by 0.17 eV, which without the coupling would make the least direct gap 1.10 eV, as in HSE06. The coupling narrows r²SCAN's least direct gap by 0.28 eV, to 0.65 eV, which the shift makes 0.82 eV. It narrows r²SCAN's band gap by 0.27 eV, and the same change turns the 0.83 eV in HSE06 into 0.56 eV.", "Some polarisation reaches 1 per μm at 0.88 eV, and at 1.02 eV all of them do, a spread of 0.14 eV. By axis, it is first reached at 0.88 eV along a, 1.02 eV along b and 1.01 eV along c.", "Up to 8 eV, the mean ε₂, smoothed by 0.1 eV, has peaks of 7.3 at 2.3 eV and 5.7 at 3.4 eV.", "Light of 589 nm lies above the direct gap, so the index there is the real part of a complex one, which we haven't tested and which can change fast with the wavelength. The mean index doesn't rise from 656 nm to 486, where it is 3.07 and 2.43, so it has no Abbe number.", "Sunlight (AM1.5G) offers 64.2 mA/cm² above the band gap of 0.56 eV, of which a film 500 nm thick on a mirror, with no reflection at its front, absorbs 49.3 by direct transitions. With only the radiative loss of a perfect absorber with that gap, a film's efficiency would be 13.2%.", "Without the coupling, by the same functional and shift, absorption would reach 1 per μm at 1.29 eV, which is 0.46 eV above its band gap of 0.83 eV; the spread between polarisations would be 0.19 eV; at 589 nm the absorption would be 18 per μm and the index 3.18; a film's efficiency would be 18.9%."]}, "run_times": {"this_property": ["r²SCAN single point, 2 runs (11 atoms): 5 s (16 k-points) and 10 s (64 k-points) on 4 vCPUs (AMD EPYC).", "r²SCAN single point with band energies (11 atoms, 48 k-points, bands at 42 k-points): 10 s on 16 vCPUs (AMD EPYC).", "r²SCAN single point with band energies, 2 runs (11 atoms, 48 k-points): 13 s (bands at 17 k-points) and 23 s (bands at 10 k-points) on 4 vCPUs.", "HSE06 single point with band energies (11 atoms, 36 k-points, bands at 4 k-points): 46 s on 32 vCPUs (Intel Xeon).", "r²SCAN+SOC single point with band energies (11 atoms, 24 k-points, with a search for the band edges over many further k-points): 24 s on 16 vCPUs (Intel Xeon).", "r²SCAN+SOC ground state and band symmetries (11 atoms, 4×4×4 k-mesh): 3.3 min on 16 vCPUs (Intel Xeon).", "r²SCAN+SOC single point with independent-particle optics (11 atoms, 135 k-points, 1,080-point k-mesh for the optics, 300 bands): 24 min on 16 vCPUs (Intel Xeon).", "r²SCAN single point with independent-particle optics (11 atoms, 135 k-points, 1,080-point k-mesh for the optics, 150 bands): 2.6 min on 16 vCPUs (Intel Xeon).", "r²SCAN single point with independent-particle optics (11 atoms, 64 k-points, 32-point k-mesh for the optics, 150 bands, k·p interpolation between the k-points): 2.9 min on 4 vCPUs (Intel Xeon).", "Together these used 8.9 vCPU-hours."]}}